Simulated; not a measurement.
{"formula": "SrSiO3", "space_group": "C2/c", "property": "elastic stiffness", "method": {"name": "r²SCAN, from the stresses under strains of about 1% with the atoms relaxed, at 0 K", "program": "dft", "known_error": "In our tests of r²SCAN on semiconductors and insulators without moments, the bulk modulus was typically 6% from the measured one (167 crystals), and the shear modulus 4%, mostly too high (57)."}, "notes": ["The constants are the independent ones, in Voigt's notation, with x along a and y in the plane of a and b.", "The first three moduli are a polycrystal's, as Hill's means of Reuss's and Voigt's bounds, and they give the sound speeds and the Debye temperature. The hydrostatic bulk modulus is a single crystal's, in the limit of zero pressure. The minimum conductivity is Cahill's estimate of what vibrations alone would carry in the same solid fully disordered, at high temperature, and isn't the crystal's.", "An elastically stable crystal can still have unstable vibrations.", "The remaining notes are on the crystal's structure and ground state.", "The gap in r²SCAN is typically 20 to 30% too narrow, by our tests."], "structure": {"cell": {"a": 12.347, "b": 7.153, "c": 10.89, "beta": 111.61}, "sites": [["Sr", "4c", 0.25, 0.25, 0], ["Sr", "8f", 0.0868, 0.2404, 0.4991], ["Si", "4e", 0, 0.8315, 0.25], ["Si", "8f", 0.1239, 0.4579, 0.2462], ["O", "4e", 0, 0.3686, 0.25], ["O", "8f", 0.0472, 0.0655, 0.8893], ["O", "8f", 0.1067, 0.3105, 0.7482], ["O", "8f", 0.127, 0.4079, 0.1049], ["O", "8f", 0.2224, 0.4058, 0.3846]], "relaxed_in": "r²SCAN", "starting_structure": "a measured one from the Crystallography Open Database"}, "values": {"bulk_modulus_GPa": 80.0, "shear_modulus_GPa": 44.5, "young_modulus_GPa": 113, "poisson_ratio": 0.27, "elastically_stable": true, "elastic_constants_GPa": {"C11": 116, "C12": 45.9, "C13": 63.0, "C22": 115, "C23": 65.1, "C33": 157, "C44": 58.1, "C55": 59.6, "C66": 40.8, "C15": 0.2, "C25": -3.4, "C35": 4.6, "C46": 1.3}, "density_g_per_cm3": 3.65, "hydrostatic_bulk_modulus_GPa": 78.2, "bulk_modulus_bounds_GPa": [78.2, 81.8], "shear_modulus_bounds_GPa": [43.0, 46.0], "universal_anisotropy_index": 0.39, "bulk_over_shear_modulus": 1.8, "young_moduli_along_x_y_z_GPa": [86.7, 83.2, 105], "linear_compressibilities_along_x_y_z_per_TPa": [5.39, 5.45, 1.94], "longitudinal_sound_speed_km_per_s": 6.18, "transverse_sound_speed_km_per_s": 3.49, "mean_sound_speed_km_per_s": 3.89, "debye_temperature_K": 470, "minimum_lattice_thermal_conductivity_W_per_m_K": 1.2}, "measured": ["Measured on SrSiO3 (Pm-3m): bulk modulus 211 GPa (diamond-anvil cell P-V data).", "Measured: density 3.65 g/cm³ (monoclinic)."], "ground_state": {"method": "r²SCAN", "program": "dft", "energy_above_hull_meV_per_atom": 0, "magnetic_order": "none"}, "run_times": {"this_property": ["r²SCAN relaxation in a fixed cell for the elastic constants, 9 runs (30 atoms, 48 k-points): from 15 s (3 steps) to 79 s (6 steps) on 16 vCPUs, summing to 7.4 min."]}}